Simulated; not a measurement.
{"material": "Pm-3m NdHg(110) on P6₃/mcm Y₅Si₃(10-10)", "family": "joints between two conductors", "design": {"substrate": "Y5Si3", "film": "NdHg", "fit": 1}, "method": "One abrupt interface between two stoichiometric slabs in vacuum, at 0 K, with the film strained to the substrate. Indices are on the axes of each space group's standard setting. Each crystal was relaxed beforehand in r²SCAN+rVV10 in VASP. The learned potential PET-MAD ranked its faces and endings, and with D3 chose the arrangement, and but for magnetic metals and some other magnets set the film's thinning and inner displacements and each slab's far face, which DFT holds as they are. r²SCAN+rVV10 in our DFT code (PAW, 480 eV, dipole correction) relaxed up to 6 Å on each side of the interface, and the same atoms of each slab alone, for up to three pairs of endings. The values are those of the pair with the highest work of separation less the cost of its two cuts, which is the potential's less what the bare slabs gain in DFT.", "check_against_measurements": {"summary": "The works were compared with published values for 30 pairs. The 6 pairs of solid elements, whose values rest on estimated surface energies, were 0.27 J/m² off (root mean square), but the 24 of a metal on a carbide, nitride or boride, mostly measured as liquid drops and then raised by 28% (the median by which the solid metals' calculated surface energies exceed their liquids' measured surface tensions), were 1.3 J/m² too high on average, and their differences hardly beat predicting none (1.15 against 1.26 J/m²). The work functions of 41 faces, nearly all of elements, were 0.31 eV off, and 0.11 eV too low on average. Works between other compounds, and the distance, are unchecked. About a fifth of the library was added after this comparison: most of its magnets, ordered alloys and semimetals, every crystal of over 24 atoms, and those with Pr, Nd or a noble gas.", "properties": {"work of separation": {"bar": "missed, with an error in a change of 1.18 J/m², against a bar of 0.45 and 1.44 for predicting no change", "least_change_taken_as_resolved": "1.45 J/m²"}, "contact potential": {"bar": "missed, with an error in a change of 0.41 eV, against a bar of 0.30 and 0.82 for predicting no change", "least_change_taken_as_resolved": "0.45 eV"}}}, "warnings": ["The 4f electrons of Nd are held in the core, as for a trivalent atom, by pslibrary's PAW files with an added f projector that was set by agreement with VASP.", "Nothing tests how far the two crystals would react in time, or whether this interface could be grown. Other faces, endings or oxygen contents can give very different values."], "caution": "Some of these results are doubtful; see the notes after them.", "substrate": {"formula": "Y5Si3", "space_group": "P6_3/mcm", "lattice_lengths_A": [8.437, 8.437, 6.378], "face": "(10-10)", "cells_in_the_ending": 1, "outer_planes_before_relaxing": "Si₂, Y₂ at 0.4 Å, Y₂ at 1.1 Å, Y₂Si₂ at 2.9 Å", "on_the_relaxed_bare_face": "each element's outermost atom lies at a depth of 0.0 Å for Si and 0.5 Å for Y", "bare_work_function_eV": 4.34}, "film": {"formula": "NdHg", "space_group": "Pm-3m", "lattice_lengths_A": [3.8, 3.8, 3.8], "face": "(110)", "cells_in_the_ending": 1, "outer_planes_before_relaxing": "NdHg, NdHg at 2.7 Å", "on_the_relaxed_bare_face": "each element's outermost atom lies at a depth of 0.0 Å for Nd and 0.2 Å for Hg", "note": "The lattice lengths are the unstrained crystal's, and the bare levels the strained film's.", "bare_work_function_eV": 3.43}, "fit": "8 cells of NdHg(110) on 3 of Y₅Si₃(10-10), with [1-10] along [1-213], in 161.4 Å² and 176 atoms; the film is strained by +2.8% and −3.9% in the plane and +0.6% along its normal", "values": {"work_of_separation_J_per_m2": 1.93, "shortest_distance_across_A": 2.66, "contact_potential_eV": -0.91}, "standard_errors": {"work_of_separation_J_per_m2": 0.01, "contact_potential_eV": 0.67, "shortest_distance_across_A": 0.07}, "definitions": {"work_of_separation_J_per_m2": "The energy to part the interface into two relaxed slabs, with the film still strained.", "shortest_distance_across_A": "The shortest distance between an atom of the substrate and one of the film.", "contact_potential_eV": "The film's work function less the substrate's, on the bare faces that join.", "standard_errors": "Rough allowances for tied endings, a field in a slab, charge in r²SCAN's bands or a semimetal's gap on the k-mesh. They aren't statistical, and leave out the method's own error."}, "search": ["the learned potential PET-MAD, with D3's dispersion, relaxed 30 placings of 3 pairs of endings, and has a work of separation of 1.98 J/m² for this one", "Y₅Si₃ ends, before relaxing and in one cell of its face, in Si₂, Y₂ at 0.4 Å, Y₂ at 1.1 Å, Y₂Si₂ at 2.9 Å", "NdHg ends, before relaxing and in one cell of its face, in NdHg, NdHg at 2.7 Å", "the potential has no spin, and was given La in place of Nd"], "other_endings": ["in the same DFT with Y₅Si₃ ending in Y₂, Y₂ at 0.7 Å, Si₂ at 1.1 Å, Si₂ at 2.6 Å, which ranks 0.01 J/m² behind: contact potential +0.43 eV and work of separation 1.90 J/m², with a bare work function of 2.99 eV for Y₅Si₃ and Hg–Si nearest across (its joined cell's furthest atom, of Hg, moved 0.88 Å; less sure, for a slab that may have changed form)", "in the same DFT with Y₅Si₃ ending in Y₂Si₂, Y₂ at 1.8 Å, Y₂ at 2.4 Å, Si₂ at 2.9 Å, which ranks 0.07 J/m² behind: contact potential +0.36 eV and work of separation 1.84 J/m², with a bare work function of 3.07 eV for Y₅Si₃ and Hg–Si nearest across (its joined cell's furthest atom, of Hg, moved 1.20 Å; less sure, for a rearranged joined cell and a slab that may have changed form)", "another pair of endings ties with the first, in this ranking or in the potential's alone, so its values could have come first"], "bonding": "shortest distance across 2.66 Å (Hg–Si, the film's atom first); contacts within 1.17 times their covalent radii and 0.7 Å of both atoms' shortest: Hg–Si 1.9 per nm² at 2.66–2.77 Å, Hg–Y 8.7 per nm² at 2.99–3.52 Å, Nd–Si 5.0 per nm² at 3.00–3.20 Å, Nd–Y 3.7 per nm² at 3.42–3.58 Å", "structure": {"cell_A": [[6.378, 8.437, 0.0], [-12.756, 8.437, 0.0], [0.0, 0.0, 40.32]], "symbols": "Si Si Y Y Y Y Y Y Si Si Y Y Y Y Si Si Si Si Y Y Y Y Y Y Si Si Y Y Y Y Si Si Si Si Y Y Y Y Y Y Si Si Y Y Y Y Si Si Si Si Y Y Y Y Y Y Si Si Y Y Y Y Si Si Si Si Y Y Y Y Y Y Si Si Y Y Y Y Si Si Si Si Y Y Y Y Y Y Si Si Y Y Y Y Si Si Nd Hg Nd Hg Nd Hg Nd Hg Nd Hg Nd Hg Nd Hg Nd Hg Nd Hg Nd Hg Nd Hg Nd Hg Nd Hg Nd Hg Nd Hg Nd Hg Nd Hg Nd Hg Nd Hg Nd Hg Nd Hg Nd Hg Nd Hg Nd Hg Nd Hg Nd Hg Nd Hg Nd Hg Nd Hg Nd Hg Nd Hg Nd Hg Nd Hg Nd Hg Nd Hg Nd Hg Nd Hg Nd Hg Nd Hg Nd Hg", "substrate_atoms": 96, "positions_from_the_learned_potential_A": [[-4.77, 14.46, 6.79], [-1.59, 10.84, 6.79], [-9.57, 8.44, 7.2], [-6.38, 16.86, 7.2], [-1.61, 13.63, 7.63], [-4.8, 11.67, 7.63], [-4.78, 14.7, 9.59], [-1.6, 10.6, 9.59], [-4.79, 9.39, 9.55], [-7.98, 7.48, 9.55], [-4.79, 11.63, 11.34], [-1.59, 13.67, 11.34], [-3.19, 8.44, 12.0], [-6.38, 8.44, 12.0], [-1.59, 10.99, 12.44], [-4.78, 14.32, 12.44], [-4.78, 10.1, 13.99], [-7.97, 6.78, 13.99], [-3.19, 12.66, 14.43], [-6.38, 12.66, 14.43], [-1.58, 9.46, 15.08], [-11.16, 7.42, 15.08], [-4.79, 10.46, 16.81], [-7.97, 6.38, 16.84], [-4.8, 13.57, 16.81], [-1.55, 11.75, 16.85], [-11.14, 7.4, 18.72], [-1.72, 9.46, 18.66], [-3.21, 12.71, 19.14], [-6.35, 12.52, 19.15], [-7.91, 6.79, 19.63], [-4.61, 10.12, 19.57], [1.61, 6.03, 6.79], [-7.96, 10.84, 6.79], [3.19, 8.44, 7.2], [-0.0, 8.43, 7.2], [-7.99, 13.63, 7.63], [1.58, 3.24, 7.63], [1.59, 6.27, 9.59], [-7.97, 10.6, 9.59], [-11.16, 9.39, 9.55], [4.78, 7.48, 9.55], [1.59, 3.2, 11.34], [-7.97, 13.67, 11.34], [-9.57, 8.44, 12.0], [0.0, 0.0, 12.0], [-7.97, 10.99, 12.44], [1.59, 5.88, 12.44], [-11.16, 10.1, 13.99], [4.78, 6.78, 13.99], [-9.57, 12.66, 14.43], [-0.0, 4.22, 14.43], [-7.97, 9.46, 15.09], [1.61, 7.42, 15.1], [-11.12, 10.5, 16.85], [4.79, 6.37, 16.86], [1.65, 5.13, 16.89], [-8.05, 11.75, 16.87], [1.46, 7.44, 18.72], [-7.97, 9.48, 18.7], [3.19, 4.34, 19.46], [-0.03, 4.15, 19.17], [-7.61, 15.09, 19.66], [-11.02, 10.21, 19.65], [-4.77, 6.03, 6.79], [-1.59, 2.4, 6.79], [-3.19, 8.44, 7.2], [-6.38, 8.43, 7.2], [-1.61, 5.2, 7.63], [-4.8, 3.24, 7.63], [-4.78, 6.27, 9.59], [-1.6, 2.17, 9.59], [1.59, 9.39, 9.55], [-1.6, 7.48, 9.55], [-4.79, 3.2, 11.34], [-1.59, 5.24, 11.34], [3.19, 8.44, 12.0], [0.0, 8.44, 12.0], [-1.59, 2.56, 12.44], [-4.78, 5.88, 12.44], [1.59, 10.1, 13.99], [-1.59, 6.78, 13.99], [-3.19, 4.22, 14.43], [-0.0, 12.66, 14.43], [4.79, 9.46, 15.09], [-4.79, 7.4, 15.08], [1.59, 10.51, 16.89], [-1.6, 6.4, 16.85], [-4.85, 5.11, 16.87], [-1.65, 3.3, 16.86], [-4.89, 7.4, 18.64], [4.71, 9.44, 18.71], [-3.22, 4.34, 19.27], [-0.08, 12.57, 19.42], [-1.41, 6.73, 19.66], [1.86, 10.11, 19.73], [-2.23, 4.83, 33.53], [-2.23, 7.99, 33.19], [-0.63, 6.94, 30.48], [-3.82, 5.88, 30.86], [-2.23, 4.83, 27.77], [-2.23, 8.0, 27.77], [-0.26, 6.8, 24.83], [-3.96, 5.68, 25.2], [-2.16, 5.51, 22.55], [-3.12, 8.13, 21.27], [0.95, 9.05, 33.53], [-5.42, 3.77, 33.19], [-3.82, 2.72, 30.48], [-0.63, 10.1, 30.86], [0.96, 9.05, 27.77], [-5.42, 3.78, 27.77], [-3.72, 2.53, 24.73], [-0.68, 9.97, 25.09], [-0.02, 9.19, 21.97], [-5.03, 3.95, 22.06], [-5.42, 6.94, 33.53], [-5.42, 10.1, 33.19], [-3.82, 9.05, 30.48], [-7.01, 7.99, 30.86], [-5.42, 6.94, 27.77], [-5.42, 10.1, 27.77], [-3.63, 8.73, 24.67], [-7.0, 7.82, 25.13], [-6.06, 7.21, 22.08], [-6.41, 10.42, 21.6], [-2.23, 11.16, 33.53], [-8.61, 5.88, 33.19], [-7.01, 4.83, 30.48], [-3.82, 12.21, 30.86], [-2.23, 11.16, 27.77], [-8.61, 5.89, 27.77], [-6.94, 4.59, 24.61], [-3.9, 11.99, 25.22], [-3.25, 11.06, 22.26], [-2.53, 14.1, 21.92], [-8.61, 9.05, 33.53], [-8.61, 12.21, 33.19], [-7.01, 11.15, 30.48], [-10.2, 10.1, 30.86], [-8.61, 9.05, 27.77], [-8.61, 12.21, 27.77], [-6.89, 10.92, 24.72], [-10.16, 9.96, 25.05], [-9.36, 8.94, 21.97], [-8.66, 12.36, 22.3], [-5.42, 13.27, 33.53], [-11.79, 7.99, 33.19], [-10.2, 6.94, 30.48], [-7.01, 14.32, 30.86], [-5.42, 13.27, 27.77], [-11.8, 8.0, 27.77], [-10.0, 6.68, 24.87], [-7.07, 14.16, 25.14], [-5.85, 14.02, 22.2], [-12.66, 8.56, 21.35], [0.95, 2.72, 33.53], [0.96, 5.88, 33.19], [2.56, 4.83, 30.48], [-0.63, 3.77, 30.86], [0.96, 2.72, 27.77], [0.96, 5.89, 27.77], [2.62, 4.75, 24.94], [-0.71, 3.65, 25.18], [0.84, 2.93, 22.43], [0.9, 5.99, 21.56], [4.14, 6.94, 33.53], [-2.23, 1.66, 33.19], [-0.63, 0.61, 30.48], [2.56, 7.99, 30.86], [4.15, 6.94, 27.77], [-2.23, 1.67, 27.77], [-0.45, 0.41, 24.68], [2.7, 7.93, 25.16], [3.45, 7.64, 22.05], [-2.19, 2.41, 21.56]], "relaxed_positions_A": [[-4.77, 14.46, 6.79], [-1.59, 10.84, 6.79], [-9.57, 8.44, 7.2], [-6.38, 16.86, 7.2], [-1.61, 13.63, 7.63], [-4.8, 11.67, 7.63], [-4.78, 14.7, 9.59], [-1.6, 10.6, 9.59], [-4.79, 9.39, 9.55], [-7.98, 7.48, 9.55], [-4.79, 11.63, 11.34], [-1.59, 13.67, 11.34], [-3.19, 8.44, 12.0], [-6.38, 8.44, 12.0], [-1.59, 10.99, 12.44], [-4.78, 14.32, 12.44], [-4.78, 10.1, 13.99], [-7.97, 6.78, 13.99], [-3.19, 12.66, 14.43], [-6.38, 12.66, 14.43], [-1.56, 9.47, 15.09], [-11.15, 7.41, 15.09], [-4.75, 10.44, 16.82], [-7.92, 6.39, 16.85], [-4.79, 13.57, 16.8], [-1.53, 11.76, 16.86], [-11.08, 7.39, 18.76], [-1.74, 9.48, 18.72], [-3.21, 12.74, 19.09], [-6.35, 12.49, 19.06], [-7.92, 6.78, 19.68], [-4.59, 10.15, 19.6], [1.61, 6.03, 6.79], [-7.96, 10.84, 6.79], [3.19, 8.44, 7.2], [-0.0, 8.43, 7.2], [-7.99, 13.63, 7.63], [1.58, 3.24, 7.63], [1.59, 6.27, 9.59], [-7.97, 10.6, 9.59], [-11.16, 9.39, 9.55], [4.78, 7.48, 9.55], [1.59, 3.2, 11.34], [-7.97, 13.67, 11.34], [-9.57, 8.44, 12.0], [0.0, 0.0, 12.0], [-7.97, 10.99, 12.44], [1.59, 5.88, 12.44], [-11.16, 10.1, 13.99], [4.78, 6.78, 13.99], [-9.57, 12.66, 14.43], [0.0, 4.22, 14.43], [-7.97, 9.47, 15.1], [1.62, 7.41, 15.1], [-11.09, 10.49, 16.86], [4.78, 6.39, 16.89], [1.71, 5.13, 16.9], [-8.1, 11.76, 16.88], [1.48, 7.44, 18.74], [-7.91, 9.47, 18.72], [3.2, 4.34, 19.54], [-0.01, 4.19, 19.09], [-7.52, 15.05, 19.71], [-11.1, 10.2, 19.71], [-4.77, 6.03, 6.79], [-1.59, 2.4, 6.79], [-3.19, 8.44, 7.2], [-6.38, 8.43, 7.2], [-1.61, 5.2, 7.63], [-4.8, 3.24, 7.63], [-4.78, 6.27, 9.59], [-1.6, 2.17, 9.59], [1.59, 9.39, 9.55], [-1.6, 7.48, 9.55], [-4.79, 3.2, 11.34], [-1.59, 5.24, 11.34], [3.19, 8.44, 12.0], [0.0, 8.44, 12.0], [-1.59, 2.56, 12.44], [-4.78, 5.88, 12.44], [1.59, 10.1, 13.99], [-1.59, 6.78, 13.99], [-3.19, 4.22, 14.43], [0.0, 12.66, 14.43], [4.8, 9.46, 15.1], [-4.78, 7.4, 15.09], [1.62, 10.5, 16.9], [-1.6, 6.41, 16.85], [-4.85, 5.11, 16.89], [-1.65, 3.3, 16.86], [-4.8, 7.4, 18.71], [4.81, 9.43, 18.78], [-3.22, 4.32, 19.23], [-0.09, 12.55, 19.43], [-1.46, 6.72, 19.69], [1.88, 10.12, 19.74], [-2.34, 4.89, 33.26], [-2.33, 8.05, 32.92], [-0.73, 6.99, 30.21], [-3.92, 5.94, 30.59], [-2.34, 4.89, 27.5], [-2.34, 8.05, 27.5], [-0.32, 6.89, 24.73], [-4.15, 5.69, 24.98], [-2.28, 5.42, 22.46], [-3.05, 8.18, 21.43], [0.85, 9.1, 33.26], [-5.52, 3.83, 32.92], [-3.92, 2.77, 30.21], [-0.73, 10.16, 30.59], [0.85, 9.11, 27.5], [-5.52, 3.83, 27.5], [-3.83, 2.55, 24.67], [-0.82, 10.05, 24.93], [0.08, 9.18, 21.95], [-5.11, 3.96, 22.1], [-5.53, 6.99, 33.26], [-5.52, 10.16, 32.92], [-3.92, 9.1, 30.21], [-7.11, 8.05, 30.59], [-5.52, 7.0, 27.5], [-5.52, 10.16, 27.5], [-3.72, 8.75, 24.62], [-7.15, 7.82, 24.99], [-6.03, 7.2, 22.07], [-6.36, 10.39, 21.66], [-2.34, 11.21, 33.26], [-8.71, 5.94, 32.92], [-7.11, 4.88, 30.21], [-3.92, 12.27, 30.59], [-2.34, 11.22, 27.5], [-8.71, 5.94, 27.5], [-7.1, 4.65, 24.5], [-3.96, 12.07, 25.04], [-3.12, 11.16, 22.16], [-2.65, 14.22, 21.88], [-8.72, 9.1, 33.26], [-8.71, 12.26, 32.92], [-7.11, 11.21, 30.21], [-10.3, 10.16, 30.59], [-8.71, 9.11, 27.5], [-8.71, 12.27, 27.5], [-6.93, 10.92, 24.69], [-10.25, 10.06, 24.88], [-9.3, 9.03, 21.98], [-8.71, 12.25, 22.36], [-5.53, 13.32, 33.26], [-11.9, 8.05, 32.92], [-10.3, 6.99, 30.21], [-7.11, 14.38, 30.59], [-5.52, 13.32, 27.5], [-11.9, 8.05, 27.5], [-10.18, 6.79, 24.72], [-7.22, 14.23, 24.94], [-5.88, 13.81, 22.17], [-12.58, 8.42, 21.5], [0.85, 2.78, 33.26], [0.86, 5.94, 32.92], [2.46, 4.88, 30.21], [-0.73, 3.83, 30.59], [0.85, 2.78, 27.5], [0.85, 5.94, 27.5], [2.53, 4.78, 24.77], [-0.79, 3.73, 25.03], [0.63, 2.98, 22.31], [0.83, 6.02, 21.54], [4.04, 6.99, 33.26], [-2.33, 1.72, 32.92], [-0.73, 0.67, 30.21], [2.46, 8.05, 30.59], [4.04, 7.0, 27.5], [-2.34, 1.72, 27.5], [-0.56, 0.5, 24.61], [2.61, 7.97, 24.98], [3.5, 7.45, 22.04], [-2.33, 2.29, 21.64]], "largest_force_eV_per_A": 0.053}, "notes_on_the_results": {"warnings": ["In the joined cell, through much of the slab of NdHg, some distances between neighbours have changed by about 0.3 Å beyond any strain, so it may no longer have the structure that is named."]}, "run_times": ["structure search with the learned potential PET-MAD and D3 (176 atoms): 273 s on 16 vCPUs (AMD EPYC).", "r²SCAN+rVV10 relaxation of a slab in our DFT code, 7 runs (80 to 176 atoms): 105 to 2,856 s each on 16 vCPUs (AMD EPYC, Intel Xeon).", "r²SCAN+rVV10 single point of a slab in our DFT code, 3 runs (176 atoms): 213 to 388 s each on 60 vCPUs (Intel Xeon).", "r²SCAN+rVV10 single point of a slab in our DFT code, 4 runs (80 to 96 atoms): 65 to 120 s each on 16 vCPUs (AMD EPYC, Intel Xeon)."]}